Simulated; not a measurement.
{"material": "amorphous Si₃₃Ge₃₂S₃₅", "nominal_atomic_percent": {"Ge": 32.0, "S": 35.0, "Si": 33.0}, "how_its_cells_were_made": "A learned potential (a NEP) cooled 6 melts of about 100 atoms (starting temperature 1200 K) at 0.7 K/ps, under 0.3 GPa, and another, PET-MAD, annealed them. VASP, in r²SCAN+rVV10 without spin, then relaxed each glass's atoms and volume at 0 K. The melts were cooled under a load, which was chosen to bring six trial glasses near their measured densities. So fast a quench leaves more disorder than a real glass has, and the composition may really crystallise or unmix.", "cell": "Number 6 of 6. One cell's values scatter about the glass's.", "atoms_in_the_cell": {"Ge": 32, "S": 35, "Si": 33}, "structure": {"method": "A learned potential's quench, last relaxed in r²SCAN+rVV10 by our DFT code.", "cubic_cell_side_angstrom": 13.495, "positions_angstrom": {"Ge": [[7.3, 11.14, 3.1], [10.63, 4.12, 6.2], [12.61, 6.37, 8.27], [8.55, 0.45, 1.29], [3.5, 1.84, 4.14], [13.17, 4.2, 9.48], [9.39, 2.36, 5.12], [0.46, 2.3, 6.04], [13.04, 0.02, 3.21], [10.58, 12.55, 3.33], [3.71, 3.91, 2.97], [0.16, 3.59, 3.98], [13.2, 6.83, 5.87], [0.06, 3.32, 0.43], [1.98, 0.4, 2.77], [1.86, 7.45, 4.63], [9.07, 5.86, 6.99], [1.77, 5.33, 3.27], [12.2, 2.82, 7.69], [3.32, 4.53, 7.5], [6.54, 13.4, 2.55], [4.97, 2.18, 9.44], [6.88, 4.78, 6.75], [5.24, 6.01, 10.37], [10.07, 1.47, 2.97], [12.36, 2.26, 2.39], [2.86, 2.31, 6.45], [2.82, 6.3, 10.75], [5.5, 10.25, 1.46], [5.81, 1.22, 4.47], [9.64, 12.03, 5.58], [9.33, 11.42, 1.47]], "S": [[1.62, 11.62, 0.14], [13.27, 6.8, 11.63], [6.11, 5.26, 12.3], [6.76, 7.98, 4.66], [1.76, 1.52, 0.6], [12.0, 13.49, 0.04], [9.65, 6.75, 10.71], [7.45, 4.36, 3.14], [2.47, 10.3, 10.56], [5.51, 11.1, 9.22], [8.75, 10.38, 8.92], [0.44, 0.34, 11.03], [5.17, 6.74, 1.83], [2.64, 6.32, 13.13], [13.14, 0.29, 5.46], [7.47, 0.75, 7.76], [11.0, 5.68, 2.87], [10.97, 4.49, 12.83], [12.22, 12.37, 8.32], [12.01, 9.66, 10.13], [12.93, 10.42, 5.59], [2.94, 10.22, 6.96], [3.53, 10.45, 2.8], [2.97, 2.68, 10.54], [4.99, 12.73, 0.76], [8.99, 2.7, 10.14], [9.94, 8.82, 4.36], [8.76, 13.03, 11.08], [5.76, 1.3, 11.35], [12.9, 8.71, 2.78], [6.47, 7.88, 10.19], [10.87, 7.77, 0.28], [8.36, 2.22, 13.38], [2.65, 13.1, 8.72], [4.29, 3.4, 0.84]], "Si": [[0.8, 5.57, 1.11], [0.62, 13.42, 13.11], [10.34, 6.99, 8.67], [3.41, 6.59, 6.27], [12.07, 5.13, 4.67], [12.05, 8.63, 4.79], [13.33, 8.01, 9.81], [9.32, 0.6, 6.66], [5.55, 5.29, 3.38], [12.49, 3.39, 11.75], [6.1, 13.28, 6.39], [5.47, 4.35, 8.6], [3.57, 8.34, 7.81], [3.12, 12.14, 1.66], [7.33, 11.31, 5.55], [10.59, 9.36, 8.48], [12.28, 6.95, 1.71], [7.63, 9.59, 7.2], [11.1, 0.7, 8.13], [7.86, 1.45, 11.48], [11.33, 10.97, 6.9], [5.74, 9.02, 8.54], [5.59, 6.34, 5.44], [2.15, 8.36, 9.73], [7.2, 3.15, 4.92], [8.6, 7.93, 5.82], [4.19, 0.67, 7.67], [2.07, 4.32, 9.54], [12.0, 1.09, 11.66], [4.57, 5.39, 0.26], [3.43, 11.16, 8.83], [10.18, 0.89, 10.23], [11.22, 6.49, 12.12]]}}, "density": {"method": "The volume that VASP's r²SCAN+rVV10 gave after the learned potential's quench.", "known_error": "It was about 4% under the measured density in 32 chalcogenide glasses and films.", "g_per_cm3": 2.95}, "thermal_conductivity": {"method": "Calculated by the harmonic theory of Allen and Feldman, in r²SCAN+rVV10 without spin, by our plane-wave PAW DFT code. That relaxed the cell's atoms again at its volume, to 0.003 eV/Å, and found its force constants by perturbation theory, at 300 eV and Γ. They were interpolated to 4×4×4 wavevectors, with the long-ranged forces of the Born charges. A mode's diffusivity sums its couplings to the others by the heat flux, and we gave that sum's delta function a Gaussian's standard deviation of 0.73 meV, which is four spacings of the lower half of the modes. The modes have Bose–Einstein statistics, and the structure is frozen at every temperature. Anharmonicity, the long free paths of sound waves, any electrons' heat and a film's interfaces are left out.", "known_error": "It usually reads low, and it failed its check on changes. For about 35 chalcogenide glasses and films at room temperature, it gave a median of about 0.75 of the measured value, and 0.6 to 1.15 for eight in ten. Most bulk selenides read about 0.7, as did Ge₂Sb₂Te₅, the best-measured film, while one laboratory's films and two Te-rich glasses mostly read high. It followed the changes among bulk Ge–Ga–Se glasses, but among like tellurides it did worse than assuming none. Other temperatures are unchecked, and many such glasses soften or crystallise below 600 K.", "at_300_k_w_per_m_k": 0.279, "along_x_y_and_z_at_300_k_w_per_m_k": [0.314, 0.221, 0.303], "by_temperature_w_per_m_k": {"100 K": 0.214, "150 K": 0.247, "200 K": 0.264, "250 K": 0.273, "300 K": 0.279, "400 K": 0.286, "500 K": 0.289, "600 K": 0.291}}, "dielectric_response": {"method": "Perturbation theory in r²SCAN+rVV10 by our DFT code, on one shifted k-point, with the ions' part from the harmonic modes at Γ. One soft mode can dominate that part in a cell.", "known_error": "These weren't checked against measurements, and defect levels in a quenched cell's gap can inflate them. In 99 chalcogenide cells the electronic constant was a median 6% above that of a method in VASP, and the static one 9%. In this cell, the program warned that the k-points may be too few for this response.", "electronic_dielectric_constant": 8.45, "static_dielectric_constant": 10.7, "mean_born_charges_e": {"Ge": 0.41, "S": -1.72, "Si": 1.43}}, "run_times": ["r²SCAN+rVV10 relaxation, perturbation theory with a field and Allen–Feldman sums in our DFT code (100 atoms): 469 s on 16 vCPUs (AMD EPYC)."]}